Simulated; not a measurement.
{"formula": "C18H20CdN6O8", "space_group": "P-1", "property": "Bader charges", "method": {"name": "r²SCAN+rVV10, with Bader's analysis of the density", "program": "our DFT code", "known_error": "In our tests on over 100 crystals, our DFT code's and VASP's mean charges of an element differed by 0.01 e in the median, and by about 0.3 e at most, in perchlorates, where our DFT code's match a calculation with all the electrons."}, "notes": ["Sites are numbered by element in the order of the structure's list, and are given only where an element's atoms differ by 0.05 e or more.", "A Bader charge is not an oxidation state: in a salt it's usually smaller, and in an alloy it also counts how the atoms share the space.", "Our own script averages the atoms' charges, and gives any maximum of the density on a bond between two like atoms of a non-metal or metalloid to those atoms.", "The remaining notes are on the crystal's structure and ground state.", "In a crystal of molecules, the gap in r²SCAN+rVV10 was typically 35 to 45% narrower than by G₀W₀ in our tests."], "values": {"mean_charges_e": {"Cd": 1.39, "C": 0.45, "O": -1.27, "N": -0.99, "H": 0.33}, "charges_of_unlike_sites_e": {"C1": 0.32, "C2": 1.07, "C3": -0.03, "C4": 0.0, "C5": -0.03, "C6": -0.01, "C7": 1.72, "C8": -0.02, "C9": 1.05, "N1": -0.94, "N2": -1.3, "N3": -0.74, "H1": 0.65, "H2": 0.09, "H3": 0.19, "H4": 0.63, "H5": 0.63, "H6": 0.11, "H7": 0.09, "H8": 0.65, "H9": 0.18, "H10": 0.09}, "mean_basin_volumes_Å3": {"Cd": 15.2, "C": 9.1, "O": 17.1, "N": 12.8, "H": 3.8}}, "structure": {"cell": {"a": 5.802, "b": 6.837, "c": 12.226, "alpha": 82.02, "beta": 88.47, "gamma": 77.01}, "sites": [["Cd", "1a", 0, 0, 0], ["C", "2i", 0.0063, 0.2233, 0.5306], ["C", "2i", 0.0338, 0.8525, 0.266], ["C", "2i", 0.0802, 0.3114, 0.3377], ["C", "2i", 0.1646, 0.2302, 0.4435], ["C", "2i", 0.162, 0.6149, 0.6813], ["C", "2i", 0.236, 0.7124, 0.4877], ["C", "2i", 0.2682, 0.5271, 0.793], ["C", "2i", 0.3164, 0.6303, 0.593], ["C", "2i", 0.3295, 0.0262, 0.7698], ["O", "2i", 0.1387, 0.5392, 0.8778], ["O", "2i", 0.2311, 0.1846, 0.0745], ["O", "2i", 0.3386, 0.7313, 0.0143], ["O", "2i", 0.4869, 0.4477, 0.7959], ["N", "2i", 0.0903, 0.1495, 0.6394], ["N", "2i", 0.1128, 0.0694, 0.8179], ["N", "2i", 0.3241, 0.073, 0.6618], ["H", "2i", 0.1138, 0.3035, 0.0947], ["H", "2i", 0.2045, 0.3199, 0.2703], ["H", "2i", 0.2219, 0.7924, 0.2602], ["H", "2i", 0.3562, 0.2342, 0.0319], ["H", "2i", 0.2861, 0.6342, 0.9734], ["H", "2i", 0.3513, 0.1696, 0.4586], ["H", "2i", 0.3613, 0.7296, 0.4218], ["H", "2i", 0.4007, 0.6558, 0.0885], ["H", "2i", 0.4916, 0.9596, 0.8155], ["H", "2i", 0.5034, 0.5788, 0.6094]], "relaxed_in": "r²SCAN+rVV10", "starting_structure": "a measured one from the Crystallography Open Database"}, "ground_state": {"method": "r²SCAN+rVV10", "program": "our DFT code", "energy_above_hull_meV_per_atom": 181, "magnetic_order": "none"}, "notes_on_the_results": {"notes": ["The remaining notes are on the crystal's structure and ground state.", "Its volume ends 8% smaller than in the measured structure from which it began. The calculation leaves out thermal and zero-point expansion."]}, "run_times": {"this_property": ["Our DFT code, r²SCAN+rVV10 single point with Bader charges (53 atoms, 100 k-points): 48 s on 16 vCPUs (Intel Xeon)."]}}